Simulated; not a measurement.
{"formula": "Ti3MoRu", "space_group": "Cmcm", "property": "plasma frequency and Fermi velocity", "method": {"name": "r²SCAN", "program": "The DFT code and BoltzTraP2 26.3.1", "known_error": "In our tests on 28 metals, its plasma frequencies missed the measured ones by 13% in the median and were mostly too high, most of all in the magnets Fe and FeSn, at 1.7 and 2.6 times the measured."}, "notes": ["BoltzTraP2 interpolated the bands from 1625 irreducible k-points. The sums over the Fermi surface are at 300 K, without spin–orbit coupling. The plasma frequency is Drude's, unscreened. All electrons are taken to have one mean free path λ, which isn't calculated. Correlations that make electrons heavier are left out.", "These are the figures of the magnetic order that is given, and can change much with that order."], "caution": "The crystal's structure or ground state is in some doubt; see the notes after the results.", "structure": {"cell": {"a": 4.449, "b": 15.748, "c": 4.447}, "sites": [["Ti", "4c", 0, 0.0603, 0.25], ["Ti", "4c", 0, 0.2498, 0.25], ["Ti", "4c", 0, 0.4387, 0.25], ["Mo", "4c", 0, 0.8514, 0.25], ["Ru", "4c", 0, 0.6501, 0.25]], "relaxed_in": "r²SCAN", "starting_structure": "a calculated one from the Alexandria database"}, "values": {"plasma_frequency_eV": 3.86, "rms_fermi_velocity_1e5_m_per_s": 3.26, "resistivity_times_mean_free_path_1e-16_ohm_m2": 12.3, "lowest_plasma_frequency_eV": 3.3, "highest_plasma_frequency_eV": 4.12, "resistivity_times_mean_free_path_along_best_axis_1e-16_ohm_m2": 10.5, "resistivity_times_mean_free_path_along_worst_axis_1e-16_ohm_m2": 18.8, "spin_polarisation_of_current_percent": 1}, "ground_state": {"method": "r²SCAN", "program": "dft", "energy_above_hull_meV_per_atom": 48, "magnetic_order": "ferromagnetic", "kind_of_order_is_decided_in_this_method": false}, "notes_on_the_results": {"notes": ["The plasma frequency is 4.12 eV along c, 4.11 along a and 3.30 along b, with a root mean square of 3.86.", "The resistivity times λ is 10.5 × 10⁻¹⁶ Ω m² along c, 10.5 along a and 18.8 along b, with a harmonic mean of 12.3.", "The mean plasma frequency is 2.74 eV for the majority spin and 2.72 eV for the minority spin, which add in squares. In these sums the two spins have 0.54 and 0.29 states per eV and atom, with root-mean-square velocities of 2.88 and 3.86 × 10⁵ m/s. With one relaxation time, the current's spin polarisation is 1%, in favour of the majority spin.", "The remaining notes are on the crystal's structure and ground state.", "The magnetic order is undecided, since the lowest states are too close to rank with confidence. DFT often gives a metal weak moments that the real one lacks, so this one's may not be real."]}, "run_times": {"this_property": ["r²SCAN single point with band energies, 9 runs (10 atoms, 576 k-points, spin-polarised): from 25 s (bands at 102 k-points) to 62 s (bands at 600 k-points) on 16 vCPUs (AMD EPYC), summing to 5.8 min.", "BoltzTraP2, band interpolation and Boltzmann transport, 4 runs (10 atoms): from 5 s (23 bands, 102 irreducible k-points) to 18 s (24 bands, 1,625 irreducible k-points) on 4 vCPUs (AMD EPYC), summing to 39 s.", "Together these used 96 vCPU-minutes."]}}